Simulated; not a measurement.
{"formula": "RbNa2AcBr6", "space_group": "R3", "property": "band gap", "method": {"name": "HSE06, without phonons or spin–orbit coupling, but for the values that name the coupling", "program": "dft"}, "notes": ["The change that spin–orbit coupling makes to the gap is from HSE06 made self-consistent with it.", "Coordinates of k are in the reciprocal axes of the conventional cell."], "structure": {"cell": {"a": 7.711, "c": 20.289}, "sites": [["Rb", "3a", 0, 0, 0], ["Na", "3a", 0, 0, 0.2118], ["Na", "3a", 0, 0, 0.7221], ["Ac", "3a", 0, 0, 0.5224], ["Br", "9b", 0.0305, 0.3421, 0.7932], ["Br", "9b", 0.0891, 0.7437, 0.2912]], "relaxed_in": "r²SCAN+rVV10", "starting_structure": "a calculated one from the Alexandria database"}, "values": {"band_gap_eV": 5.58, "gap_type": "indirect", "valence_top_at": "zone-boundary point k = (0, 0.5, 1)", "conduction_bottom_at": "Γ", "least_direct_gap_eV": 5.62, "least_direct_gap_at": "Γ", "band_gap_with_spin_orbit_eV": 5.44, "gap_type_with_spin_orbit": "direct, or nearly so", "least_direct_gap_with_spin_orbit_eV": 5.44}, "ground_state": {"method": "r²SCAN+rVV10", "program": "dft", "energy_above_hull_meV_per_atom": 74, "band_gap_eV": 4.96, "band_gap_with_spin_orbit_eV": 4.85, "magnetic_order": "none"}, "notes_on_the_results": {"on_the_method": {"known_error": "In our tests on ten ionic halides to which it gave 4 to 6 eV, HSE06 was 1.1 to 2.6 eV narrower than the measured band gap."}}, "run_times": {"this_property": ["HSE06 single point with band energies, 2 runs (10 atoms, 16 k-points): 23 s (bands at 1 k-point) and 38 s (bands at 2 k-points) on 16 vCPUs (Intel Xeon).", "HSE06+SOC single point with band energies (10 atoms, 16 k-points, bands at 1 k-point): 2.7 min on 32 vCPUs (AMD EPYC).", "Together these used 1.7 vCPU-hours."]}}